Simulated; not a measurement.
{"formula": "TiWMn2", "space_group": "Fm-3m", "property": "orbital make-up of the electronic states", "method": {"name": "r²SCAN, with Löwdin's projections of the states", "program": "our DFT code", "known_error": "In our tests on 61 crystals, our DFT code and VASP agreed within 0.05 eV on a centre and 1 point on a share nine times in ten, but another choice of orbitals often changes a share by 10 to 60% of itself, and typically moves a centre by 0.1 eV, or by 0.3 for an early metal's d and 0.7 for a metal's p."}, "notes": ["Our DFT code projects the states on free atoms' orbitals, made orthogonal by Löwdin's method, and our own script averages over energy, so counts and shares are approximate.", "A shell's centre is the mean energy of the middle 80% of its filled states, over all its element's atoms, and its marks are the means around their 10% and 90% points. Its count includes its share of the bonds, so a formally empty shell has one too.", "Energies are from the Fermi level, and states are counted down to −12 eV, or −17 for Ti 3d and W 5d. A shell may have gaps between its marks, so its centre is a mean and needn't be a level. Weight in a distant band can pull a mark far out, and the centre too.", "Densities of states are of both spins, and are converged to about 5%, except beside narrow peaks and in dips. Those at the Fermi level are averaged over about 0.1 eV, so beside a steep edge they take in its tail.", "The rest of the states lies in shells that aren't named, such as most elements' outer s, or in no orbital, as between the atoms. Most metals' empty p shells aren't projected on, so their neighbours' counts and shares take in part of that weight.", "These states are calculated without spin–orbit coupling, which would split W 5d."], "structure": {"cell": {"a": 5.927}, "sites": [["Ti", "4a", 0, 0, 0], ["W", "4b", 0.5, 0.5, 0.5], ["Mn", "8c", 0.25, 0.25, 0.25]], "relaxed_in": "r²SCAN", "starting_structure": "a calculated one from the Open Quantum Materials Database"}, "values": {"filled_shells": {"Ti 3d": {"electrons_per_atom": 2.9, "centre_eV": -2.41, "lower_mark_eV": -4.5, "upper_mark_eV": -1.0}, "W 5d": {"electrons_per_atom": 5.0, "centre_eV": -3.18, "lower_mark_eV": -4.5, "upper_mark_eV": -1.6}, "Mn 3d": {"electrons_per_atom": 6.0, "centre_eV": -2.05, "lower_mark_eV": -3.9, "upper_mark_eV": -0.8}}, "states_at_the_fermi_level_per_eV_per_atom": 0.25, "mean_states_per_eV_per_atom_in_ranges_from_the_fermi_level": {"−1.5 to 0 eV": 1.04, "−0.3 to 0 eV": 0.13, "0 to 0.3 eV": 0.29, "0 to 1.5 eV": 1.24}, "shares_at_the_fermi_level_percent": {"Mn 3d": 41, "Ti 3d": 19, "W 5d": 13, "the rest": 27}, "states_at_the_fermi_level_per_eV_per_atom_of_its_element": {"Ti 3d": 0.18, "W 5d": 0.12, "Mn 3d": 0.2}}, "ground_state": {"method": "r²SCAN", "program": "our DFT code", "energy_above_hull_meV_per_atom": 8, "magnetic_order": "none"}, "notes_on_the_results": {"notes": ["Within 1.5 eV of the Fermi level the density of states, per eV and atom and averaged over about 0.1 eV, is highest (3.22) at +1.20 eV. Within 1.5 eV of the Fermi level it is lowest (0.11) at −0.15 eV."]}, "run_times": {"this_property": ["Our DFT code, r²SCAN single point with density of states (4 atoms, 10×10×10 k-mesh, 19×19×19 k-mesh for the density of states): 10 s on 4 vCPUs (AMD EPYC)."]}}